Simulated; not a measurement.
{"formula": "LaAgSb2", "space_group": "P4/nmm", "property": "relaxed structure and ground state", "method": {"name": "HSEsol", "program": "dft", "in_general": "The crystal is relaxed with density functional theory in a plane-wave PAW code, using HSEsol, a hybrid of PBEsol with a quarter of exact exchange at short range, with spin. DFT starts from a learned potential's guess (PET-MAD or PET-OMat) where that lies near the starting structure, and from the starting structure too where the guess goes far. A few collinear magnetic orders are tried wherever a moment survives, and the relaxation keeps the starting symmetry unless such an order lowers it. All this is at 0 K, for perfectly ordered crystals, without zero-point energy, spin–orbit coupling, a Hubbard U or long-range dispersion forces. Here r²SCAN relaxes each crystal first and searches its magnetic orders. HSEsol then relaxes it again on a coarser k-mesh, and its energy is corrected to the usual mesh by the change that r²SCAN shows between the two. In HSE06, where we tested it, that leaves an error of about 2 meV per atom in an insulator, and up to 20 in a metal. Where both functionals give a crystal no moments and a gap of over 0.15 eV, and r²SCAN shows that the coarser mesh displaces its structure, that is corrected in the same way.", "caveats": ["HSEsol keeps HSE06's screening length, which HSE06's authors chose partly by its agreement with 13 solids' measured band gaps."]}, "notes": ["HSEsol began from r²SCAN's result, and ran on a coarser k-mesh. Its energy is corrected to the usual mesh by the change that r²SCAN shows between the two, which in a metal leaves it uncertain by 5 to 20 meV per atom."], "structure": {"origin_choice": 2, "cell": {"a": 4.349, "c": 10.853}, "sites": [["La", "2c", 0.25, 0.25, 0.2601], ["Ag", "2a", 0.75, 0.25, 0], ["Sb", "2b", 0.75, 0.25, 0.5], ["Sb", "2c", 0.25, 0.25, 0.8311]], "relaxed_in": "HSEsol", "starting_structure": "a calculated one from the Materials Project", "before_relaxation": {"space_group": "P4/nmm", "origin_choice": 2, "cell": {"a": 4.403, "c": 11.067}, "sites": [["La", "2c", 0.25, 0.25, 0.263], ["Ag", "2a", 0.75, 0.25, 0], ["Sb", "2b", 0.75, 0.25, 0.5], ["Sb", "2c", 0.25, 0.25, 0.8333]]}}, "values": {"volume_Å3_per_atom": 25.66, "density_g_per_cm3": 7.93, "formation_energy_eV_per_atom": -0.897, "band_gap_eV": 0.0, "magnetic_order": "none"}, "notes_on_the_results": {"notes": ["Relaxed LaAgSb₂: space group P4/nmm, 8 atoms in the primitive cell, 25.66 Å³ per atom, 7.93 g/cm³", "Neighbours: La has 8 Sb (4 at 3.23 and 4 at 3.39 Å) and 4 Ag at 3.56 Å [distorted cuboctahedron]. Ag has 4 Sb at 2.84 Å, 4 Ag at 3.08 Å and 4 La at 3.56 Å. Sb1 has 4 Sb at 3.08 Å and 4 La at 3.39 Å. Sb2 has 4 Ag at 2.84 Å and 4 La at 3.23 Å.", "Formation energy: −0.897 eV per atom, from double hcp La (space group P6_3/mmc), fcc Ag (space group Fm-3m) and rhombohedral Sb (space group R-3m).", "Magnetism: no moments. No lower state with moments came from a search in r²SCAN.", "r²SCAN had relaxed the crystal to 26.88 Å³ per atom.", "Band gap (HSEsol): none, so it is a metal."]}, "run_times": {"this_calculation": ["r²SCAN single point, 7 runs (8 atoms): from 5 s (144 k-points, light settings) to 10 s (432 k-points) on 4 vCPUs (AMD EPYC), summing to 53 s.", "r²SCAN relaxation (8 atoms, 196 k-points, 5 steps): 13 s on 4 vCPUs (AMD EPYC).", "r²SCAN relaxation (8 atoms, 384 k-points, 5 steps): 8 s on 16 vCPUs (AMD EPYC).", "HSEsol relaxation (8 atoms, 64 k-points, 6 steps): 2.5 min on 16 vCPUs (AMD EPYC).", "Together these used 46 vCPU-minutes."]}}